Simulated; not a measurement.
{"formula": "Ti2Fe2Ir2ZnAl", "space_group": "P-4m2", "property": "plasma frequency and Fermi velocity", "method": {"name": "r²SCAN", "program": "The DFT code and BoltzTraP2 26.3.1", "known_error": "In our tests on 28 metals, its plasma frequencies missed the measured ones by 13% in the median and were mostly too high, most of all in the magnets Fe and FeSn, at 1.7 and 2.6 times the measured."}, "notes": ["BoltzTraP2 interpolated the bands from 408 irreducible k-points. The sums over the Fermi surface are at 300 K, without spin–orbit coupling, averaged over magnetic domains. The plasma frequency is Drude's, unscreened. All electrons are taken to have one mean free path λ, which isn't calculated. Correlations that make electrons heavier are left out.", "These are the figures of the magnetic order that is given, and can change much with that order.", "The remaining notes are on the crystal's structure and ground state.", "r²SCAN puts the magnetic metals Cr, Fe and Co too low in energy beside many of their compounds, so one that has been made can seem unstable, most of all where that element is among its competing phases.", "r²SCAN can give a metal moments that are too large, or that the real one lacks, and can choose the wrong order."], "caution": "The crystal's structure or ground state is in some doubt; see the notes after the results.", "structure": {"cell": {"a": 4.256, "c": 5.922}, "sites": [["Ti", "1a", 0, 0, 0], ["Ti", "1c", 0.5, 0.5, 0.5], ["Fe", "2g", 0, 0.5, 0.2487], ["Ir", "2g", 0, 0.5, 0.7434], ["Zn", "1b", 0.5, 0.5, 0], ["Al", "1d", 0, 0, 0.5]], "relaxed_in": "r²SCAN", "starting_structure": "a calculated one from the Open Quantum Materials Database"}, "values": {"plasma_frequency_eV": 2.45, "rms_fermi_velocity_1e5_m_per_s": 3.56, "resistivity_times_mean_free_path_1e-16_ohm_m2": 32.3, "lowest_plasma_frequency_eV": 1.34, "highest_plasma_frequency_eV": 2.85, "resistivity_times_mean_free_path_along_best_axis_1e-16_ohm_m2": 25.2, "resistivity_times_mean_free_path_along_worst_axis_1e-16_ohm_m2": 73.7, "spin_polarisation_of_current_percent": 61}, "ground_state": {"method": "r²SCAN", "program": "dft", "energy_above_hull_meV_per_atom": 79, "magnetic_order": "ferrimagnetic"}, "notes_on_the_results": {"notes": ["The plasma frequency is 2.85 eV in the ab plane and 1.34 along c, with a root mean square of 2.45.", "The resistivity times λ is 25.2 × 10⁻¹⁶ Ω m² in the ab plane and 73.7 along c, with a harmonic mean of 32.3.", "The mean plasma frequency is 2.20 eV for the majority spin and 1.08 eV for the minority spin, which add in squares. In these sums the two spins have 0.13 and 0.11 states per eV and atom, with root-mean-square velocities of 4.37 and 2.31 × 10⁵ m/s. With one relaxation time, the current's spin polarisation is 61%, in favour of the majority spin.", "The remaining notes are on the crystal's structure and ground state.", "In its magnetic order, a distortion shifts atoms by up to 0.07 Å, which is averaged out in the structure that is given."]}, "run_times": {"this_property": ["r²SCAN single point with band energies, 5 runs (16 atoms, 432 k-points, spin-polarised): from 62 s (bands at 65 k-points) to 2.3 min (bands at 320 k-points) on 16 vCPUs (AMD EPYC), summing to 9.3 min.", "BoltzTraP2, band interpolation and Boltzmann transport, 3 runs (16 atoms, 16 bands): from 5 s (65 irreducible k-points) to 6 s (408 irreducible k-points) on 4 vCPUs (Intel Xeon), summing to 16 s.", "Together these used 2.5 vCPU-hours."]}}